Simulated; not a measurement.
{"step": "Al(C2H5)2* + TiBr4* → Al(C2H5)2Br* + TiBr3*", "face": "γ-TiAl(110)", "about": "Part of a network of reactions for the thermal atomic layer deposition of TiAl on itself. The slab was cut from the crystal at rev-vdW-DF2's lattice (a = 2.808, c = 4.064 Å), and is 8.4 Å thick, with its lowest 57% of atoms held and Al outermost. Its indices are those of the usual four-atom cell, whose a is √2 times that one. In rev-vdW-DF2 it had the lowest surface energy, by only 1 to 3%, of 8 endings of 5 low-index faces that aren't polar, each in its smallest cell, at chemical potentials midway between those of the film's equilibria with its two neighbouring solids. In rev-vdW-DF2's tests of this slab with Cl, CO and an adatom, a finer k-mesh than the energies' moved an energy of adsorption by up to 0.02 eV (1.3%), a wider cell (where the site was the same) by 0.02 eV (1.4%), and more held layers by 0.09 eV (6.0%), where the percentages are of those energies' mean size. The film is taken to be this form of the crystal, though it may grow in another, or be amorphous. The clean slab has no moment in rev-vdW-DF2, but r²SCAN+rVV10 has a magnetic state that is 5 meV an atom lower, which isn't used.", "method": "Plane-wave PAW DFT in our DFT code. rev-vdW-DF2 made the structures and vibrations, from starts that learned potentials proposed, and r²SCAN+rVV10, optB88-vdW and RPBE are single points on those structures. optB88-vdW is close kin to rev-vdW-DF2, so their agreement shows little, and RPBE has no dispersion, so it binds large fragments too weakly. A star marks what is adsorbed. Each fragment is alone in its cell on a clean face, where a film that grows is crowded and rough. Energies are electronic, with no zero-point energy unless they say so. The slab is Al64Ti48, with its lowest 64 atoms held, in a cell of 1.83 nm² by 27.5 Å, with a dipole correction. Its k-mesh is 2×2 shifted for structures and 2×2 shifted for energies, which are extrapolated from a Gaussian smearing of 0.2 eV. Each energy had a search for lower electronic states. rev-vdW-DF2's also tested for a magnet, and the other methods have spin only where it found one. Wavenumbers are with the slab held still, so by the reduced mass the stretch of a bond to one of its atoms is too low, by up to about half where that atom is much the lighter. Reactants and products are each at their lowest found, and apart, from runs that aren't among those timed here. For a metal complex that any cycle doses, a whole silane, H2, O2, O3 and N2O, that is only among the forms in which it lands from the gas. Atoms count as bonded within 1.22 times the sum of their covalent radii plus 0.1 Å, and hollows of different stacking aren't told apart.", "search": "The learned potential PET-MAD began 18 scans and 40 guesses with the bonds half made, and refined the lowest, which it also tried at 24 other places. Another learned potential climbed from 32 copies of the lowest tops. DFT tried 3 of the lowest paths, and a lower one may exist. Moves between sites and conformers are taken to be faster than the step. One calculator jumped between all these structures, which is the likely cause of any warning on its trajectory's energy.", "known_errors": ["Against 15 barriers of small molecules on Ru, Rh, Ir and NiAl, derived from measurements (three are those of functionals that match molecular beams, one of them RPBE), the mean absolute error was 0.41 eV (46% of the mean size) in rev-vdW-DF2, 0.50 (55%) in r²SCAN+rVV10, 0.35 (39%) in optB88-vdW and 0.16 (18%) in RPBE. On average rev-vdW-DF2 put the 7 from the gas 0.56 eV (77%) too low, the 5 splittings on the surface 0.29 eV (31%) too low and the 3 recombinations 0.28 eV (22%) too high. In rev-vdW-DF2, 29 differences between them of over 0.2 eV (0.87 on average) were 58% off, and 86% had the right sign. So rev-vdW-DF2 missed our pass mark (0.2 eV and 25%, with differences under 50% off and 85% right in sign). RPBE met it. Trends between faces are barely tested. No measured case had a halogen, a precursor or a large ligand, or was on Mo or a silicide.", "In all 26 whole reactions that were checked against tabulated enthalpies (of metal halides, carbonyls and RuO₄), all four methods put the way from the gaseous precursor to the film too far uphill, by a mean 1.6 to 1.9 eV a molecule (47% to 57% of the mean size). Their spread doesn't show this error, and how it's shared among the steps is unknown.", "A random 162 steps were searched again on PET-MAD alone, about three times as hard and from another seed. In rev-vdW-DF2 its top was over 0.1 eV lower (about 14% of a typical barrier) in 24, and that much higher in 11. Only 10 of the lower ones were converged saddles that lead to the products, and those were at most 0.5 eV lower.", "As a test of the program alone, VASP made r²SCAN+rVV10 single points on the same structures for 1099 steps of smaller fragments without spin. Its barriers differed from our DFT code's by a mean 0.004 eV (0.6% of their mean size), and by at most 0.03."], "outcome": "The top is a saddle that was converged on DFT's forces, with a negative curvature along its mode. DFT relaxations from its two sides gave the structures before and after it. Those could stop at 0.05 eV/Å, so either may be a shelf and no true minimum.", "rates": {"about": "By transition-state theory, at kT/h over the highest in free energy of the top and the two sides, with no tunnelling, diffusion or count of equivalent paths. Where two fragments meet, a constant is per site, and is to be multiplied by both coverages. The adsorbate's atoms vibrate harmonically on a rigid slab, with imaginary modes and those under 50 cm⁻¹ raised to that, which understates the entropy of what is loosely bound.", "°C": [200, 300, 400], "backward": {"rev-vdW-DF2_zero_point_change_to_the_top_eV": 0.0, "rev-vdW-DF2_prefactor_over_the_top_at_300_°C_per_s": "1.8e+12", "log10_rate_constant_per_s": {"rev-vdW-DF2": [11.7, 11.8, 11.9], "r²SCAN+rVV10": [11.8, 11.9, 11.9], "optB88-vdW": [11.7, 11.8, 11.9], "RPBE": [9.6, 10.0, 10.4], "range": [2.2, 1.9, 1.5], "range_without_RPBE": [0.1, 0.1, 0.0]}}}, "in_rev-vdW-DF2": {"apart": {"TiBr4*": "Ti to 4 Al and 1 Ti; Br to 1 Al (×4)", "Al(C2H5)2Br*": "Al to 4 Al and 1 Ti; Br to 1 Al; C to 1 Al", "TiBr3*": "Ti to 4 Al and 1 Ti; Br to 1 Al (×3)"}, "along_the_path": {"before": {"eV_against_the_top_on_the_structures_mesh": -0.29, "parting_Ti16–Br18_Å": 2.62, "forming_Al1–Br18_Å": 4.62, "bonded": "Al to 4 Al and 1 Ti; C to 1 Al; Ti to 4 Al and 1 Ti; Br to 1 Al (×4)"}, "top": {"eV_against_the_top_on_the_structures_mesh": 0.0, "parting_Ti16–Br18_Å": 3.98, "forming_Al1–Br18_Å": 3.17, "bonded": "Al to 4 Al and 1 Ti; C to 1 Al; Ti to 4 Al and 1 Ti; Br to 1 Al (×3); Br to 2 Al"}, "after": {"eV_against_the_top_on_the_structures_mesh": -0.11, "parting_Ti16–Br18_Å": 4.66, "forming_Al1–Br18_Å": 2.62, "bonded": "Al to 3 Al and 1 Ti; C to 1 Al; Ti to 4 Al and 1 Ti; Br to 1 Al (×4)"}}, "at_the_top": {"bonds_to_the_slab_Å": {"Al1–Al(s)": [2.59, 2.9, 2.92, 3.17], "Al1–Ti(s)": [2.7], "C2–Al(s)": [2.16], "Ti16–Ti(s)": [2.69], "Ti16–Al(s)": [2.85, 2.91, 2.95, 3.05], "Br17–Al(s)": [2.57], "Br18–Al(s)": [2.6, 2.79], "Br19–Al(s)": [2.59], "Br20–Al(s)": [2.66]}, "own_bonds_Å": {"Al1–C2": 2.3, "C2–C5": 1.53, "Al1–C9": 2.0, "C9–C12": 1.53, "Ti16–Br17": 2.57, "Ti16–Br19": 2.54, "Ti16–Br20": 2.5}, "bader_charge_e": -2.15, "bader_charges_e": {"Al1": 1.06, "C2": -0.84, "C5": 0.02, "C9": -0.65, "C12": 0.03, "Ti16": 1.11, "Br17": -0.69, "Br18": -0.76, "Br19": -0.69, "Br20": -0.66}, "work_function_eV": {"clean": 4.27, "with_it": 4.45}, "d_band_centre_of_the_bonded_atoms_when_clean_eV": 1.13, "moment_of_the_cell_μB": 0.21, "largest_move_of_a_slab_atom_Å": 0.26, "wavenumbers_cm-1": "21i 31 41 46 58 60 65 78 81 83 92 99 103 107 112 127 132 135 152 183 205 211 213 227 229 240 274 325 375 491 555 584 864 901 927 936 976 996 1154 1163 1188 1214 1360 1362 1376 1381 1431 1441 1447 1455 2869 2885 2899 2913 2921 2931 2973 2982 2983 3004", "structure_Å": "Al1 0.00 0.00 1.40; C2 -0.19 -2.09 2.34; H3 0.53 -1.54 2.99; H4 0.30 -3.09 2.31; C5 -1.56 -2.21 3.02; H6 -2.10 -1.25 3.04; H7 -2.20 -2.92 2.48; H8 -1.47 -2.56 4.06; C9 -0.41 1.12 3.00; H10 -1.49 1.35 2.92; H11 0.10 2.09 2.79; C12 -0.05 0.66 4.41; H13 1.02 0.46 4.52; H14 -0.60 -0.25 4.70; H15 -0.31 1.43 5.16; Ti16 6.94 0.37 1.51; Br17 9.26 0.66 2.58; Br18 3.04 0.19 2.30; Br19 6.57 -1.86 2.67; Br20 6.15 2.48 2.57; Ti(s) -0.11 0.32 -1.28; Al(s) 2.25 1.23 0.05; Al(s) -0.02 2.83 -0.03; Al(s) -2.46 -0.52 -0.08; Al(s) -0.25 -2.28 0.19; Ti(s) 6.84 0.35 -1.17; Al(s) 4.45 -0.54 0.00; Al(s) 6.68 -2.21 0.10; Al(s) 9.24 1.24 0.08; Al(s) 6.93 2.89 0.06"}}, "notes": ["Al(C2H5)2* has no energy, as it relaxed to Al(C2H5)* + C2H5*.", "Whatever has over nine atoms other than H is in a wider cell than the rest. Each energy is taken against its own cell's clean slab."], "doubts": ["Some of these results are doubtful; see the notes after them."], "notes_on_the_results": {"doubts": ["TiBr3* has a moment, but r²SCAN+rVV10 would make the whole slab a magnet. So that method ran without spin, and its energy includes rev-vdW-DF2's change with spin, of -0.00 eV.", "TiBr3* has a moment in RPBE that differs from rev-vdW-DF2's by over 2 μB, so that energy may include the slab's own magnetism.", "The top has a moment, but r²SCAN+rVV10 would make the whole slab a magnet. So that method ran without spin, and its energy includes rev-vdW-DF2's change with spin, of -0.00 eV.", "The top has a moment in RPBE that differs from rev-vdW-DF2's by over 2 μB, so that energy may include the slab's own magnetism.", "The top had the program's warning on its electronic state: unconfirmed state."]}, "run_times": ["a search for a fragment's poses with the learned potential PET-MAD (127 atoms): 1,967 s on 16 vCPUs (Intel Xeon).", "a search for a step's saddles with the learned potential PET-MAD (132 atoms): 1,687 s on 16 vCPUs (AMD EPYC).", "rev-vdW-DF2 search for a saddle and its ends in our DFT code, with the learned potential PET-MAD choosing the steps (132 atoms): 3,956 s on 16 vCPUs (AMD EPYC).", "rev-vdW-DF2 relaxation of a slab in our DFT code (112 atoms): 58 s on 16 vCPUs (AMD EPYC).", "rev-vdW-DF2 single point on a slab in our DFT code, with a search for lower electronic states, 4 runs (112 to 132 atoms): 32 to 812 s each on 16 vCPUs (AMD EPYC).", "r²SCAN+rVV10 single point on a slab in our DFT code, with a search for lower electronic states, 2 runs (112 to 132 atoms): 96 to 167 s each on 16 vCPUs (AMD EPYC, Intel Xeon).", "optB88-vdW single point on a slab in our DFT code, with a search for lower electronic states, 2 runs (112 to 132 atoms): 53 to 1,252 s each on 16 vCPUs (AMD EPYC).", "RPBE single point on a slab in our DFT code, with a search for lower electronic states, 2 runs (112 to 132 atoms): 35 to 906 s each on 16 vCPUs (AMD EPYC).", "searches for saddles and their ends with a learned potential, and not DFT (132 atoms): 28 s on one shared H100.", "rev-vdW-DF2 force constants of an adsorbate by finite differences in our DFT code, 4 runs (132 atoms): 930 to 1,808 s each on 16 vCPUs (AMD EPYC, Intel Xeon)."]}